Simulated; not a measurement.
{"formula": "Y2Rh2Zn", "space_group": "Immm", "property": "orbital make-up of the electronic states", "method": {"name": "r²SCAN, with Löwdin's projections of the states", "program": "our DFT code", "known_error": "In our tests on 61 crystals, our DFT code and VASP agreed within 0.05 eV on a centre and 1 point on a share nine times in ten, but another choice of orbitals often changes a share by 10 to 60% of itself, and typically moves a centre by 0.1 eV, or by 0.3 for an early metal's d and 0.7 for a metal's p."}, "notes": ["Our DFT code projects the states on free atoms' orbitals, made orthogonal by Löwdin's method, and our own script averages over energy, so counts and shares are approximate.", "A shell's centre is the mean energy of the middle 80% of its filled states, over all its element's atoms, and its marks are the means around their 10% and 90% points. Its count includes its share of the bonds, so a formally empty shell has one too.", "In our tests against measurement (in arXiv:1505.05245 and arXiv:2007.11150), r²SCAN put the d states of Zn and Cd 1.6 to 3.2 eV too high.", "Energies are from the Fermi level, and states are counted down to −12 eV, or −17 for Y 4d and Zn 3d. A shell may have gaps between its marks, so its centre is a mean and needn't be a level. Weight in a distant band can pull a mark far out, and the centre too.", "Densities of states are of both spins, and are converged to about 5%, except beside narrow peaks and in dips. Those at the Fermi level are averaged over about 0.1 eV, so beside a steep edge they take in its tail.", "The rest of the states lies in shells that aren't named, such as most elements' outer s, or in no orbital, as between the atoms. Most metals' empty p shells aren't projected on, so their neighbours' counts and shares take in part of that weight.", "The d shell of Y is wide enough to take in part of the neighbours' states, so its weight in the filled states and at the Fermi level can be too high."], "structure": {"cell": {"a": 4.106, "b": 5.864, "c": 8.218}, "sites": [["Y", "4i", 0, 0, 0.2978], ["Rh", "4g", 0, 0.2625, 0], ["Zn", "2b", 0, 0.5, 0.5]], "relaxed_in": "r²SCAN", "starting_structure": "a calculated one from the Open Quantum Materials Database"}, "values": {"filled_shells": {"Y 4d": {"electrons_per_atom": 2.0, "centre_eV": -2.39, "lower_mark_eV": -4.4, "upper_mark_eV": -0.4}, "Rh 4d": {"electrons_per_atom": 8.5, "centre_eV": -2.39, "lower_mark_eV": -3.5, "upper_mark_eV": -1.2}, "Zn 3d": {"electrons_per_atom": 9.9, "centre_eV": -7.21, "lower_mark_eV": -7.3, "upper_mark_eV": -7.1}}, "states_at_the_fermi_level_per_eV_per_atom": 0.49, "mean_states_per_eV_per_atom_in_ranges_from_the_fermi_level": {"−1.5 to 0 eV": 0.63, "−0.3 to 0 eV": 0.51, "0 to 0.3 eV": 0.45, "0 to 1.5 eV": 0.67}, "shares_at_the_fermi_level_percent": {"Y 4d": 44, "Rh 4d": 24, "Zn 3d": 1, "the rest": 31}, "states_at_the_fermi_level_per_eV_per_atom_of_its_element": {"Y 4d": 0.55, "Rh 4d": 0.3, "Zn 3d": 0.012}}, "ground_state": {"method": "r²SCAN", "program": "our DFT code", "energy_above_hull_meV_per_atom": 0, "magnetic_order": "none"}, "notes_on_the_results": {"notes": ["Within 1.5 eV of the Fermi level the density of states, per eV and atom and averaged over about 0.1 eV, is highest (1.04) at the lower end of that range. Within 1.5 eV of the Fermi level it is lowest (0.41) at −0.75 eV."]}, "run_times": {"this_property": ["Our DFT code, r²SCAN single point with density of states (5 atoms, 11×11×11 k-mesh, 20×20×20 k-mesh for the density of states): 23 s on 16 vCPUs (AMD EPYC)."]}}